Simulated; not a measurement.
{"formula": "Ag2Au8In", "space_group": "C2/m", "property": "optical response and colour of a metal", "method": {"name": "r²SCAN", "program": "dft", "known_error": "In our tests on 21 metals, its reflectance near 633 nm missed the measured one by 4 percentage points in the median, but by 19 to 28 in copper, TiN and AuAl₂, and in an earlier test by 38 in VN."}, "notes": ["The spectrum is that of independent particles, without local fields or spin–orbit coupling. The free electrons' damping isn't calculated, but taken as 0.1 eV. The transitions between bands are smeared by 0.1 eV, and their lifetimes, which would smooth peaks and dips, are left out.", "A reflectance is a flat surface's at normal incidence, and the colour is that of its mirror reflection in daylight. They and ε are means over polarisations. The film is free-standing and has that mean ε, and the sunlight is AM1.5G. The sphere is far smaller than the wavelength, and a value for a range is a mean over photon energy.", "r²SCAN puts the filled d bands of Au too high, so any transitions from them begin too low, in a true metal by some tenths of an eV.", "The lowest plasmon is taken as the first energy at which ε₁ rises through zero with an ε₂ under 2, or under 5 if that zero is sharp."], "structure": {"cell": {"a": 14.149, "b": 5.731, "c": 5.084, "beta": 93.29}, "sites": [["Ag", "4i", 0.3407, 0, 0.1822], ["Au", "4g", 0, 0.2564, 0], ["Au", "4i", 0.1682, 0, 0.8307], ["Au", "8j", 0.1657, 0.2527, 0.3289], ["In", "2c", 0, 0, 0.5]], "relaxed_in": "r²SCAN", "starting_structure": "a calculated one from the Alexandria database"}, "values": {"unscreened_plasma_energy_of_free_electrons_eV": 6.69, "least_unscreened_plasma_energy_over_polarisations_eV": 6.48, "polarisation_of_plasmon_and_onset": "none, as they are those of the mean ε", "lowest_plasmon_eV": null, "interband_onset_eV": null, "reflectance_percent": {"450 nm": 50, "550 nm": 77, "633 nm": 85, "650 nm": 85}, "permittivity_at_633_nm": {"ε1": -16, "ε2": 6.4}, "interband_ε2": {"0.5 eV": 97, "0.75 eV": 65, "1 eV": 34, "1.25 eV": 18, "1.5 eV": 12, "2 eV": 5.4, "3 eV": 7.1, "5 eV": 4.3}, "plasmonic_quality_−ε1/ε2_at_633_nm": 2.6, "colour_CIELAB": {"L*": 90, "a*": 0, "b*": 22, "C*": 22}, "sunlight_absorbed_by_an_opaque_piece_percent": 21, "daylight_through_a_10_nm_film_percent": 48, "width_of_hyperbolic_range_eV": 0.0, "absorption_of_a_small_sphere_in_water_um2_per_um3": {"400 to 700 nm": 30, "700 to 1350 nm": 1.8}, "mean_interband_ε2_from_800_to_2500_nm": 41}, "ground_state": {"method": "r²SCAN", "program": "dft", "energy_above_hull_meV_per_atom": 32, "magnetic_order": "none"}, "notes_on_the_results": {"notes": ["The free electrons' plasma energy is 6.69 eV (7.1 at 25° from c, 6.5 along b and 6.5 at 29° from a). The mean ε₁ first rises through zero at 5.97 eV, but with an ε₂ of 3.8 that is too damped to count as a plasmon. With such a loss a zero counts only if its width is under a fifth of its energy, and this one's width is more than that energy. The mean ε has no plasmon up to 22 eV.", "Up to 8 eV, the mean ε₂ of the transitions between bands has a local peak of 7.1 at 3.1 eV. It is already over 1 at 0.3 eV, the lowest energy that is looked at, so no onset is given.", "At 633 nm, depending on the polarisation, the reflectance runs from 84 to 86%, a contrast of 2 points.", "The absorption of a small sphere of it in water has no strong, clear peak between 0.5 and 5 eV, but rises to 87 μm² per μm³ by 5 eV. The sphere's plasmon needs ε₁ near −3.5 and a small ε₂.", "From 5.40 eV to 6.60 eV, ε₁ is negative for one polarisation and positive for another. But to count as hyperbolic it has to be larger in size than ε₂ in both, and no such range is 0.05 eV wide. Within that stretch it comes nearest at 6.02 eV, where ε is −0.33 + 3.6i at 38° from a and 0.36 + 3.9i at 35° from c."]}, "run_times": {"this_property": ["r²SCAN single point with independent-particle optics (11 atoms, 324 k-points, 164 bands, k·p interpolation between the k-points): 57 s on 16 vCPUs (AMD EPYC)."]}}